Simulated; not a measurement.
{"formula": "MgZnO2", "space_group": "Pmc2_1", "property": "a dopant's or impurity's charge states, levels and formation energy", "of": {"defect": "Pd on Mg's site"}, "series": ["Guests on Mg's site in MgZnO2 (Pmc2_1)", "Pd on Mg's site in different crystals"], "results": {"r²SCAN": {"method": {"name": "r²SCAN supercell at one k-point, searched from several starting structures in PBEsol, corrected for its size, and set against HSE06's band edges, with the energies of the states that are stable or nearly so from a larger supercell of 160 atoms", "program": "VASP 6.6.1 for the supercells and the alignment of the band edges, and our DFT code for the host's permittivities, gap in HSE06 and competing phases, with our own scripts for the search, the relaxations and the size correction", "known_error": "As it's run here, against 33 measured levels of 4d and 5d metals on a site (21 in Si or Ge), this method was 0.18 eV off on average, or 14% of the gap (35% at worst), and mostly too high, where guessing mid-gap is 26% off. Any that it didn't find in the gap (5) count as at its edge. That passed our mark. The tests of the method as it's run here weren't blind: the calculation, and our rules for which values count, were refined after results on those cases had been seen, though nothing was fitted to them. Formation energies were checked only for 8 interstitial 3d metals in Si, and were 0.43 eV (16%) from measured ones on average, and mostly too low.", "formation_energies": "They are VASP's, all lowered by 0.12 eV, which is our DFT code's difference from it on single points at a charge of 0, each with its own elements. That is because VASP's PAW files here are lighter."}, "values": {"host_band_gap_in_HSE06_eV": 3.87, "stable_charges": [2, 1, 0, -1], "further_charges_may_be_stable": true, "transition_levels": [{"charges": "+2/+1", "above_valence_band_eV": 0.61, "below_conduction_band_eV": 3.25}, {"charges": "+1/0", "above_valence_band_eV": 1.86, "below_conduction_band_eV": 2.01}, {"charges": "0/-1", "above_valence_band_eV": 3.2, "below_conduction_band_eV": 0.67}], "formation_energy_with_fermi_level_at_valence_band_top_eV": {"+2": -0.52, "+1": 0.1, "0": 1.96, "-1": 5.16, "-2": 9.13}, "formation_energy_with_fermi_level_in_mid_gap_eV": 1.96, "growth_for_these_energies": {"favours_the_defect": "most", "chemical_potentials_from_elements_at_0_K_eV": {"Pd": 0.0, "Mg": -4.76}, "in_equilibrium_with": ["the phases into which the crystal would decompose, in its place", "solid PdO from the Materials Project", "solid MgO from the Materials Project"]}, "unpaired_electrons": {"+2": 2, "+1": 3, "0": 2, "-1": 1}, "capture_of_a_carrier": {"charge_before": 1, "captures": "electron", "zero_phonon_line_eV": 2.01, "relaxation_energy_eV": 0.78, "mean_phonon_energy_meV": 63, "huang_rhys_factor": 12.3, "classical_barrier_to_nonradiative_capture_eV": 0.49, "emission_peak_if_radiative_eV": 1.23, "emission_width_at_300_K_eV": 0.57}}, "bader_charges": {"method": "Bader's partition of r²SCAN's density in our DFT code, on VASP's structures and spins, in units of e. They are usually much smaller than formal charges.", "by_the_cell's_charge": {"+2": {"guest": 1.34, "atom_that_it_replaces": 1.74, "nearest_neighbours": [{"element": "O", "count": 5, "mean_charge": -1.19, "in_the_perfect_crystal": -1.5}]}, "+1": {"guest": 1.13, "atom_that_it_replaces": 1.74, "nearest_neighbours": [{"element": "O", "count": 4, "mean_charge": -1.23, "in_the_perfect_crystal": -1.5}]}, "0": {"guest": 0.89, "atom_that_it_replaces": 1.74, "nearest_neighbours": [{"element": "O", "count": 4, "mean_charge": -1.32, "in_the_perfect_crystal": -1.5}]}, "−1": {"guest": 0.37, "atom_that_it_replaces": 1.74, "nearest_neighbours": [{"element": "O", "count": 3, "mean_charge": -1.33, "in_the_perfect_crystal": -1.5}]}}}, "second_code": {"method": "Our DFT code repeated the stable states in r²SCAN as single points on VASP's structures and spins, with its own PAW files and its own energies of the elements. It then searched each for a lower electronic state, with the spin free and the atoms held. The structures, the band edges, any change in a larger supercell and any hydrogen-like estimate are taken from the first calculation, so those aren't checked.", "levels_above_valence_band": {"(+2/+1)": {"VASP_eV": 0.61, "dft_eV": 0.66, "difference_as_percent_of_the_gap": 1.3}, "(+1/0)": {"VASP_eV": 1.86, "dft_eV": 1.86, "difference_as_percent_of_the_gap": 0.2}, "(0/−1)": {"VASP_eV": 3.2, "dft_eV": 3.21, "difference_as_percent_of_the_gap": 0.2}}, "formation_energy_from_the_elements_in_mid_gap": {"VASP_eV": 6.84, "dft_eV": 6.72, "difference_as_percent": -1.7}, "search_by_charge": {"+2": "It found no state more than 0.05 eV lower.", "+1": "It found no state more than 0.05 eV lower.", "0": "It found no state more than 0.05 eV lower.", "−1": "It found no state more than 0.05 eV lower."}}}, "HSE06": {"method": {"name": "HSE06 supercell at one k-point, with the atoms relaxed from where r²SCAN left them after a search in PBEsol, and also from where the other hybrid did, and corrected for its size, with r²SCAN's changes of energy in a larger supercell of 160 atoms", "program": "Our DFT code, after the semilocal runs in VASP 6.6.1, with our own scripts for the search, the relaxations and the size correction", "known_error": "As it's run here, against 33 measured levels of 4d and 5d metals on a site (21 in Si or Ge), this method was 0.12 eV off on average, or 10% of the gap (32% at worst), and mostly too high, where guessing mid-gap is 26% off. Any that it didn't find in the gap (6) count as at its edge. That passed our mark. The tests of the method as it's run here weren't blind: the calculation, and our rules for which values count, were refined after results on those cases had been seen, though nothing was fitted to them."}, "values": {"host_band_gap_eV": 3.87, "stable_charges": [2, 1, 0, -1], "transition_levels": [{"charges": "+2/+1", "above_valence_band_eV": 0.38, "below_conduction_band_eV": 3.48}, {"charges": "+1/0", "above_valence_band_eV": 1.61, "below_conduction_band_eV": 2.26}, {"charges": "0/-1", "above_valence_band_eV": 3.13, "below_conduction_band_eV": 0.74}], "capture_of_a_carrier": {"charge_before": 1, "captures": "electron", "zero_phonon_line_eV": 2.26, "relaxation_energy_eV": 0.88, "mean_phonon_energy_meV": 69, "huang_rhys_factor": 12.9, "classical_barrier_to_nonradiative_capture_eV": 0.54, "emission_peak_if_radiative_eV": 1.38, "emission_width_at_300_K_eV": 0.62}}}, "DD-RSH-CAM": {"method": {"name": "DD-RSH-CAM supercell at one k-point, with the atoms relaxed from where r²SCAN left them after a search in PBEsol, and also from where the other hybrid did, and corrected for its size, with r²SCAN's changes of energy in a larger supercell of 160 atoms", "program": "Our DFT code, after the semilocal runs in VASP 6.6.1, with our own scripts for the search, the relaxations and the size correction", "known_error": "As it's run here, against 31 measured levels of 4d and 5d metals on a site (21 in Si or Ge), this method was 0.17 eV off on average, or 13% of the gap (32% at worst), and mostly too high, where guessing mid-gap is 25% off. Any that it didn't find in the gap (6) count as at its edge. That passed our mark. It gave no value for 2 more. The tests of the method as it's run here weren't blind: the calculation, and our rules for which values count, were refined after results on those cases had been seen, though nothing was fitted to them."}, "values": {"host_band_gap_eV": 5.73, "stable_charges": [2, 1, 0, -1], "further_charges_may_be_stable": true, "transition_levels": [{"charges": "+2/+1", "above_valence_band_eV": 1.07, "below_conduction_band_eV": 4.66}, {"charges": "+1/0", "above_valence_band_eV": 2.62, "below_conduction_band_eV": 3.11}, {"charges": "0/-1", "above_valence_band_eV": 4.54, "below_conduction_band_eV": 1.19}], "capture_of_a_carrier": {"charge_before": 1, "captures": "electron", "zero_phonon_line_eV": 3.11, "relaxation_energy_eV": 1.0, "mean_phonon_energy_meV": 72, "huang_rhys_factor": 13.8, "classical_barrier_to_nonradiative_capture_eV": 1.12, "emission_peak_if_radiative_eV": 2.11, "emission_width_at_300_K_eV": 0.67}}}}, "agreement": "The functionals r²SCAN, HSE06 and DD-RSH-CAM agree that this defect can turn positive (a donor level) or negative (an acceptor level), and that it is stable at a charge of +2, +1, 0 and −1. A level counts here however deep it is, and needn't dope the crystal. Further charges may be stable in r²SCAN and DD-RSH-CAM. Of the levels that can be compared, (+2/+1) differs most: r²SCAN, HSE06 and DD-RSH-CAM put it 16%, 10% and 19% of the way up their gaps, and differ by 9% of the gap. These results aren't independent: the hybrids start from r²SCAN's structures and spins, or from each other's, and try no other charge, and r²SCAN takes HSE06's band edges. At a charge of +3 their spins differ, with a net moment of 1 μB in r²SCAN, 1 μB in HSE06 and 3 μB in DD-RSH-CAM.", "formation_energy_from_the_elements_in_mid_gap": {"about": "The guest comes from its element at 0 K, and any atom that it replaces returns to its own, so no compound limits their chemical potentials. The Fermi level is in the middle of HSE06's gap, and each method has its own lowest charge there. The elements have r²SCAN's structures and magnetic orders in each method, but for weak moments and moves worth under 0.05 eV, and any change that r²SCAN found in a larger supercell is added in each. Unless it's noted otherwise, the r²SCAN and rev-vdW-DF2 values are VASP's, shifted by our DFT code's difference from it on single points in r²SCAN. The HSE06 value comes from the same code and supercells as its levels, with no dispersion forces. The rev-vdW-DF2 value comes from single points in VASP on r²SCAN's structures and spins, at each charge within 0.5 eV of the lowest in r²SCAN. HSE06's and rev-vdW-DF2's formation energies haven't been checked against measurements. The charge in mid-gap is 0 in r²SCAN, 0 in HSE06, +1 in rev-vdW-DF2. HSE06's value rests on elemental Pd, and a hybrid is poorly suited to a metal with partly filled d bands.", "r²SCAN": {"program": "VASP, shifted towards our DFT code", "charge": 0, "energy_eV": 6.72}, "HSE06": {"program": "our DFT code", "charge": 0, "energy_eV": 6.42, "by_charge_with_fermi_level_at_valence_band_top_eV": {"+2": 4.43, "+1": 4.81, "0": 6.42, "−1": 9.54}}, "rev-vdW-DF2": {"program": "VASP, shifted towards our DFT code", "charge": 1, "energy_eV": 6.93}, "agreement": {"on_the_sign": "they agree", "spread_eV": 0.51, "spread_as_percent_of_the_mean_size": 8}}, "explaining_quantities": {"about": "These are for the first supercell, and the charges that came out stable, except those whose energy is only an estimate. Each functional relaxes from the last one's structure, and stops once it's predicted to gain under 8 meV more (16 in r²SCAN, after its first step), so distances may be a few hundredths of an Å off its own minimum, or still the last one's. One k-point can split bonds that should be equal, by as much as 6% for a soft centre in a narrow gap, and so a splitting of that size doesn't show a real distortion. A guest's move off its site may be false too. Orbitals are Kohn–Sham ones at the supercell's one k-point, which misses the band edges, and count from that functional's own valence-band top with no correction for the cell's charge, so they aren't transition levels. The nearest atoms needn't all be bonded.", "host_band_edges_on_r²SCAN's_structure_with_the_mean_potentials_aligned": {"r²SCAN": {"valence_band_top_eV": 0.0, "conduction_band_bottom_eV": 2.66}, "HSE06": {"valence_band_top_eV": -0.92, "conduction_band_bottom_eV": 2.95}}, "host_static_permittivity_in_r²SCAN_principal_values": [6.5, 6.9, 7.7], "r²SCAN": {"moments_and_shares": "within VASP's atomic spheres", "nearest_atoms_of_the_replaced_atom_Å": {"O": [1.96, 1.96, 1.97, 1.97]}, "by_charge": {"+2": {"nearest_atoms_Å": {"O": [2.02, 2.02, 2.03, 2.04, 2.14]}, "guest_off_its_site_Å": 0.33, "largest_move_of_a_host_atom_Å": 0.71, "the_cell's_moment_μB": 2, "moment_on_the_guest_μB": 0.91, "highest_filled_orbital": {"eV": -0.09, "percent_on_the_guest": 8}, "lowest_empty_orbital": {"eV": 0.75, "percent_on_the_guest": 49}}, "+1": {"nearest_atoms_Å": {"O": [2.06, 2.06, 2.07, 2.09]}, "guest_off_its_site_Å": 0.03, "largest_move_of_a_host_atom_Å": 0.12, "the_cell's_moment_μB": 3, "moment_on_the_guest_μB": 1.57, "highest_filled_orbital": {"eV": -0.03, "percent_on_the_guest": 16}, "lowest_empty_orbital": {"eV": 1.25, "percent_on_the_guest": 60}}, "0": {"nearest_atoms_Å": {"O": [2.15, 2.15, 2.17, 2.18]}, "guest_off_its_site_Å": 0.2, "largest_move_of_a_host_atom_Å": 0.3, "the_cell's_moment_μB": 2, "moment_on_the_guest_μB": 1.28, "highest_filled_orbital": {"eV": 1.11, "percent_on_the_guest": 62}, "lowest_empty_orbital": {"eV": 2.04, "percent_on_the_guest": 70}}, "-1": {"nearest_atoms_Å": {"O": [2.08, 2.09, 2.32], "Zn": [2.79]}, "guest_off_its_site_Å": 0.63, "largest_move_of_a_host_atom_Å": 0.55, "the_cell's_moment_μB": 1, "moment_on_the_guest_μB": 0.67, "highest_filled_orbital": {"eV": 1.44, "percent_on_the_guest": 72}, "lowest_empty_orbital": {"eV": 2.56, "percent_on_the_guest": 67}}}}, "HSE06": {"moments_and_shares": "Hirshfeld's and Voronoi's, in our DFT code", "nearest_atoms_of_the_replaced_atom_Å": {"O": [1.96, 1.96, 1.97, 1.98]}, "by_charge": {"+2": {"nearest_atoms_Å": {"O": [1.99, 1.99, 2.0, 2.02, 2.08]}, "guest_off_its_site_Å": 0.34, "largest_move_of_a_host_atom_Å": 0.76, "the_cell's_moment_μB": 2, "moment_on_the_guest_μB": 0.95, "highest_filled_orbital": {"eV": -0.1, "percent_on_the_guest": 5}, "lowest_empty_orbital": {"eV": 2.07, "percent_on_the_guest": 45}}, "+1": {"nearest_atoms_Å": {"O": [2.03, 2.03, 2.04, 2.06]}, "guest_off_its_site_Å": 0.02, "largest_move_of_a_host_atom_Å": 0.09, "the_cell's_moment_μB": 3, "moment_on_the_guest_μB": 1.68, "highest_filled_orbital": {"eV": -0.05, "percent_on_the_guest": 9}, "lowest_empty_orbital": {"eV": 2.63, "percent_on_the_guest": 55}}, "0": {"nearest_atoms_Å": {"O": [2.13, 2.14, 2.14, 2.14]}, "guest_off_its_site_Å": 0.15, "largest_move_of_a_host_atom_Å": 0.26, "the_cell's_moment_μB": 2, "moment_on_the_guest_μB": 1.38, "highest_filled_orbital": {"eV": 1.11, "percent_on_the_guest": 48}, "lowest_empty_orbital": {"eV": 3.6, "percent_on_the_guest": 65}}, "-1": {"nearest_atoms_Å": {"O": [2.09, 2.09, 2.29], "Zn": [2.86]}, "guest_off_its_site_Å": 0.55, "largest_move_of_a_host_atom_Å": 0.56, "the_cell's_moment_μB": 1, "moment_on_the_guest_μB": 0.74, "highest_filled_orbital": {"eV": 1.6, "percent_on_the_guest": 64}, "lowest_empty_orbital": {"eV": 4.25, "percent_on_the_guest": 48}}}}, "DD-RSH-CAM": {"moments_and_shares": "Hirshfeld's and Voronoi's, in our DFT code", "nearest_atoms_of_the_replaced_atom_Å": {"O": [1.96, 1.96, 1.96, 1.97]}, "by_charge": {"+3": {"is_settled": false, "nearest_atoms_Å": {"O": [1.97, 1.97, 1.99, 2.0, 2.01]}, "guest_off_its_site_Å": 0.3, "largest_move_of_a_host_atom_Å": 0.88, "the_cell's_moment_μB": 3, "moment_on_the_guest_μB": 0.97, "highest_filled_orbital": {"eV": 0.0, "percent_on_the_guest": 2}, "lowest_empty_orbital": {"eV": 4.01, "percent_on_the_guest": 0}}, "+2": {"nearest_atoms_Å": {"O": [1.98, 1.98, 1.99, 2.0, 2.01]}, "guest_off_its_site_Å": 0.28, "largest_move_of_a_host_atom_Å": 0.89, "the_cell's_moment_μB": 2, "moment_on_the_guest_μB": 0.96, "highest_filled_orbital": {"eV": -0.22, "percent_on_the_guest": 0}, "lowest_empty_orbital": {"eV": 4.17, "percent_on_the_guest": 46}}, "+1": {"nearest_atoms_Å": {"O": [2.02, 2.02, 2.03, 2.05]}, "guest_off_its_site_Å": 0.02, "largest_move_of_a_host_atom_Å": 0.07, "the_cell's_moment_μB": 3, "moment_on_the_guest_μB": 1.8, "highest_filled_orbital": {"eV": -0.1, "percent_on_the_guest": 6}, "lowest_empty_orbital": {"eV": 4.9, "percent_on_the_guest": 58}}, "0": {"nearest_atoms_Å": {"O": [2.12, 2.14, 2.14, 2.14]}, "guest_off_its_site_Å": 0.11, "largest_move_of_a_host_atom_Å": 0.24, "the_cell's_moment_μB": 2, "moment_on_the_guest_μB": 1.52, "highest_filled_orbital": {"eV": 0.99, "percent_on_the_guest": 40}, "lowest_empty_orbital": {"eV": 6.12, "percent_on_the_guest": 67}}, "-1": {"nearest_atoms_Å": {"O": [2.15, 2.16, 2.24, 2.85]}, "guest_off_its_site_Å": 0.37, "largest_move_of_a_host_atom_Å": 0.59, "the_cell's_moment_μB": 1, "moment_on_the_guest_μB": 0.85, "highest_filled_orbital": {"eV": 1.76, "percent_on_the_guest": 61}, "lowest_empty_orbital": {"eV": 6.57, "percent_on_the_guest": 11}}}}}, "structure": {"host": {"relaxed_in": "r²SCAN", "relaxed_by": "our DFT code", "cell": {"a": 3.265, "b": 5.614, "c": 5.153}, "sites": [["Mg", "2a", 0, 0.1706, 0], ["Zn", "2b", 0.5, 0.333, 0.5002], ["O", "2a", 0, 0.1638, 0.6163], ["O", "2b", 0.5, 0.3324, 0.1146]], "starting_structure": "an ordered model of a disordered alloy, made by putting other elements into a structure from the Materials Project or the Crystallography Open Database and relaxing it with the learned potential PET-OMat"}, "defect_in_r²SCAN": {"supercell_vectors_Å": [[-6.529, 5.614, 5.153], [-6.529, 5.614, -5.153], [-6.529, -5.614, 5.153]], "the_16_nearest_atoms_from_the_guest_by_charge_Å": {"+2": [["O", 0.0, -2.01, 0.17], ["O", 1.73, 1.03, 0.2], ["O", -1.74, 1.03, 0.2], ["O", 0.0, -0.01, -2.04], ["O", 0.0, -0.03, 2.14], ["Mg", 0.0, -2.03, 2.18], ["Zn", 1.75, 1.01, 2.24], ["Zn", -1.75, 1.01, 2.24], ["Mg", 3.33, 0.0, -0.39], ["Mg", -3.33, 0.0, -0.39], ["Zn", 1.62, 2.92, -0.39], ["Zn", -1.63, 2.93, -0.39], ["Zn", 1.74, -2.87, -0.4], ["Zn", -1.75, -2.87, -0.41], ["Mg", 0.0, -1.9, -2.84], ["Zn", 1.64, 0.95, -2.85]], "+1": [["O", -1.71, 0.98, 0.6], ["O", 1.71, 0.98, 0.6], ["O", 0.0, -1.98, 0.6], ["O", 0.0, -0.02, -2.09], ["O", 0.0, -0.03, 3.12], ["Zn", 1.65, 0.93, 2.62], ["Zn", -1.65, 0.93, 2.62], ["Mg", 0.0, -1.93, 2.6], ["Mg", 0.0, -1.94, -2.63], ["Zn", 1.68, 0.95, -2.64], ["Zn", -1.68, 0.95, -2.64], ["Zn", -1.64, 2.87, -0.04], ["Zn", 1.64, 2.87, -0.04], ["Mg", -3.31, -0.01, -0.04], ["Mg", 3.31, -0.01, -0.04], ["Zn", 1.69, -2.86, -0.05]], "0": [["O", 1.91, 0.83, 0.53], ["O", -1.91, 0.84, 0.53], ["O", 0.0, -2.11, 0.5], ["O", 0.0, -0.18, -2.17], ["O", 0.0, -0.18, 3.04], ["Zn", -1.67, 0.76, 2.49], ["Zn", 1.67, 0.76, 2.49], ["Zn", 1.66, 2.65, -0.13], ["Zn", -1.66, 2.65, -0.13], ["Mg", 0.0, -2.07, 2.47], ["Zn", 1.65, 0.76, -2.7], ["Zn", -1.65, 0.75, -2.7], ["Mg", -3.35, -0.2, -0.15], ["Mg", 3.35, -0.2, -0.15], ["Mg", 0.0, -2.08, -2.68], ["Zn", 1.65, -2.99, -0.13]], "-1": [["O", 0.55, -1.98, 0.33], ["O", -1.46, 1.47, 0.28], ["O", 1.98, 1.18, 0.27], ["Zn", -1.16, 1.18, 2.25], ["Zn", -1.2, -2.55, -0.36], ["Mg", 0.44, -1.62, 2.29], ["Mg", -2.88, 0.31, -0.38], ["O", 0.42, 0.24, -2.9], ["O", 0.41, 0.23, 3.03], ["Zn", 1.96, 1.17, 2.25], ["O", -2.83, -1.57, 0.22], ["Zn", -1.23, 1.22, -2.92], ["Mg", 0.42, -1.68, -2.95], ["Zn", 2.19, -2.65, -0.42], ["Zn", -1.23, 3.22, -0.41], ["Mg", 3.59, 0.26, -0.36]]}}}, "notes": {"on all the methods": ["Charges from +4 to −2 were calculated, in a supercell of 64 atoms whose images lie 10.0 Å apart. There, at one mean-value k-point, away from Γ, VASP relaxed 103 defect structures with PBEsol, and then, with r²SCAN, the best at each charge that the defect held. A relaxation stops, often at its first step in the second functional, once it is predicted to gain under 4 meV more in the first or 8 meV in the second (16 after its first step), and that gain is counted. One that runs out of steps may have up to 50 meV left. The size correction (after Kumagai and Oba) uses a static permittivity of 6.5 to 7.7 by axis. Of the structures in PBEsol, 44 began from random distortions, at charges of +2, +1, 0, −1 and −2. Where PBEsol left other forms near the best there, the lowest few were relaxed in r²SCAN too. Last, 14 in PBEsol began from the best structure of a nearby charge. That stage found no clearly lower state that is counted. Since the first supercell's size can decide between close structures, three more of them, at a charge of −1, were relaxed in r²SCAN in a larger one too. No clearly lower state came of that.", "An electron that might trap itself beside it wasn't sought.", "Only the nearest neighbours are listed, so longer bonds may be left out.", "Every value leaves out spin–orbit coupling, which in r²SCAN hardly changes the host's gap.", "The host was relaxed with its symmetry kept. On a coarser k-mesh that both codes took, VASP's gap with the supercell's PAW files differs from our DFT code's in HSE06 by −0.040 eV (−1.0%), and in DD-RSH-CAM by −0.059 eV (−1.0%). The conduction-band bottom is set by our DFT code's gap, so depths below it from VASP's cells would change by as much against VASP's own.", "DD-RSH-CAM's share of exact exchange comes from the electronic permittivity in r²SCAN, and wasn't made self-consistent. Fitted to the screening in the random-phase approximation on r²SCAN's bands, its inverse range is 1.39 Å⁻¹.", "The search can still miss a lower structure. In 91 settled defects of a random sample, twelve further random starting structures at each charge that they held lowered the least energy at some Fermi level by over 0.1 eV in 11, in r²SCAN's first supercell. The median of those falls was 0.4 eV (17% of the gap), and the largest 1.9 eV. Counting unstable charges too, 27 of 424 states fell by over 0.1 eV. This record's values include no such further random structures.", "To scale any error here, 0.1 eV is 2.6% of this crystal's gap in HSE06. The tests and other runs of ours that the methods' notes cite mostly used earlier builds of the programs."], "on r²SCAN": ["Aligned by the mean electrostatic potential, HSE06's valence-band top lies 0.92 eV below r²SCAN's, and its conduction-band bottom 0.29 eV above r²SCAN's, whose gap is 2.66 eV with the supercell's settings. Unless it is said below, a deep level stays put while those edges move, so its depth changes by that edge's shift.", "With r²SCAN, VASP also relaxed the states that are stable or nearly so in a larger supercell, of 160 atoms whose images lie 13.1 Å apart, and corrected them likewise. That changed their energies by −0.34 eV at +2, −0.02 eV at +1, −0.02 eV at 0, +0.06 eV at −1 and +0.09 eV at −2. The results include those changes, while the structures and the relaxation that follows a capture are the first cell's. Any other charge takes the change of the nearest one that was repeated. Counting from the valence-band top, the first cell alone gave (+2/+1) at 0.29 eV; (+1/0) at 1.86 eV; (0/−1) at 3.12 eV. A still larger cell might move (+2/+1) by up to as much again, either way.", "At a charge of 0, with two unpaired electrons and 68% of the atoms' spin on one Pd, it has 4 O at 2.15 to 2.18 Å, where Mg had 4 O at 1.97 Å. At a charge of −1, with one unpaired electron and 72% of the atoms' spin on one Pd, it has 3 O at 2.08 to 2.32 Å, where Mg had 4 O at 1.97 Å (of which 1 O is now 2.94 Å away), and lies 0.6 Å off the site. At a charge of +1, with three unpaired electrons and 56% of the atoms' spin on one Pd, it has 4 O at 2.06 to 2.09 Å, where Mg had 4 O at 1.97 Å. At a charge of +2, with two unpaired electrons and 47% of the atoms' spin on one Pd, it has 5 O at 2.02 to 2.14 Å, where Mg had 4 O at 1.97 Å, and lies 0.3 Å off the site, and one O atom has moved 0.7 Å towards the defect's site.", "These energies put the crystal 51 meV per atom above its competing phases of other formulas, so it is taken as level with them, which narrows the chemical potentials' range or fixes them.", "At a charge of +1 the defect can capture an electron from the conduction-band bottom, which frees 2.01 eV. The atoms then move, by 2.7 amu^½ Å in mass-weighted distance, and give 0.78 eV to phonons, so the emission peaks at 1.23 eV. Of that relaxation, 0.31 eV is the correction for the cell's size, mostly for the ions' polarisation beyond it. The motion and its forces are only those within the cell. By the forces that set off that motion, the phonons' mean energy is 63 meV, and so the Huang–Rhys factor is 12. That makes the band 0.52 eV wide at half its height in the cold, and 0.57 eV at 300 K. The two states' parabolas cross 0.49 eV up, which is the classical barrier to capture without light. Any error in HSE06's gap passes into these energies. Stiff modes rule the phonons' mean energy, so the Huang–Rhys factor is a lower bound. This isn't the light of a transition within Pd's own d or f shells, which wasn't calculated. In our tests of an earlier version of this method in GaN, emission peaks were 0.15 to 0.9 eV too low, or 4 to 26% of its gap.", "Where Pd has a partly filled d or f shell, its levels are less sure, since r²SCAN misplaces such a shell. At a charge of +3 a state with three unpaired electrons lay lowest in PBEsol, but had some of its charge in a band. So the one that was kept, with one unpaired electron, may be an excited state, and that charge more stable than it seems.", "With the Fermi level at the valence-band top, the formation energy is 2.40 eV at a charge of +4 and 0.55 eV at +3. By these runs those charges are never stable, and in a larger cell the defect may not keep them.", "O₂ is taken as no richer than at 1000 K and 1 bar, and all else is at 0 K. With the Fermi level less than 0.26 eV above the valence-band top its energy is below zero, so it would form until it had pushed the Fermi level back. No growth is in equilibrium with so unstable a crystal. ", "The level (+2/+1) lies inside r²SCAN's own valence band, and would leave the gap if it moved with that edge to HSE06's. HSE06 often makes so wide a gap too narrow, by a few tenths of an eV or, in the widest, by over 2 eV, so levels may lie further from one edge or both than is given, and one just inside the true gap may be missed. The edges' error also passes into the formation energies of charged states, and of those with a shallow or localised carrier.", "The chemical potentials rest on energies at 0 K in r²SCAN, by our DFT code, of the elements, the host and any competing phases, each relaxed within its symmetry and searched for lower magnetic states in small cells. Those phases were picked from lists of known and predicted crystals by earlier calculations and learned potentials' estimates, so one may have been missed. Unmeasured cells that seem to be only the host with a little of the guest weren't counted.", "The formation energy depends only on the difference between the two chemical potentials, and other pairs may give the same."], "on HSE06": ["Our DFT code then relaxed the perfect cell and eleven of the defect's structures in HSE06, on the same lattice. The perfect cell's atoms moved by up to 0.01 Å, which gained 0.01 eV, and the defect's structures were given the same moves beforehand. The valence-band top and the gap of 3.87 eV are HSE06's by our DFT code for the crystal's own cell, whose atoms were relaxed likewise, but on a k-mesh and with its symmetry kept. That hardly changed the gap.", "At each structure's end our DFT code searched for a lower electronic state, with the net spin free. The atoms were held in that search, so it can miss a state that is lower only once they have moved. For the states that count it found none more than 0.03 eV lower.", "At a charge of +3 the defect was also relaxed from the structure and spin that it has in DD-RSH-CAM, which gave no clearly lower state that it holds tightly. At a charge of +2 the defect was also relaxed from the structure and spin that it has in DD-RSH-CAM, which gave no clearly lower state that it holds tightly. At a charge of −1 the defect was also relaxed from the structure and spin that it has in DD-RSH-CAM, which gave no clearly lower state that it holds tightly.", "With r²SCAN, VASP also relaxed the states that are stable or nearly so in a larger supercell, of 160 atoms whose images lie 13.1 Å apart, and corrected them likewise. That changed their energies by −0.34 eV at +2, −0.02 eV at +1, −0.02 eV at 0, +0.06 eV at −1 and +0.09 eV at −2. HSE06 wasn't run in that cell, and its energies at those charges are given the same changes. A still larger cell might move a level by up to as much again, either way. Any other charge takes the change of the nearest one that was repeated.", "As the Fermi level rises through the gap, the defect's charge goes from +2 to +1, then 0, then −1. (+2/+1) lies 0.38 eV above the valence-band top and 3.48 eV below the conduction-band bottom. (+1/0) lies 1.61 eV above the valence-band top and 2.26 eV below the conduction-band bottom. (0/−1) lies 3.13 eV above the valence-band top and 0.74 eV below the conduction-band bottom.", "Counting from the valence-band top, the study from r²SCAN's energies, in the same gap, has (+2/+1) at 0.61 eV; (+1/0) at 1.86 eV; (0/−1) at 3.20 eV.", "At a charge of 0, with two unpaired electrons and 69% of the atoms' spin on one Pd, it has 4 O at 2.14 Å, where Mg had 4 O at 1.97 Å. At a charge of +1, with three unpaired electrons and 56% of the atoms' spin on one Pd, it has 4 O at 2.03 to 2.06 Å, where Mg had 4 O at 1.97 Å. At a charge of −1, with one unpaired electron and 74% of the atoms' spin on one Pd, it has 3 O at 2.09 to 2.29 Å, where Mg had 4 O at 1.97 Å (of which 1 O is now 2.91 Å away), and lies 0.5 Å off the site. At a charge of +2, with two unpaired electrons and 46% of the atoms' spin on one Pd, it has 5 O at 1.99 to 2.08 Å, where Mg had 4 O at 1.97 Å, and lies 0.3 Å off the site, and one O atom has moved 0.8 Å towards the defect's site.", "The defect's own relaxation in HSE06 gained 0.82 eV at +4, 0.29 eV at +3, 0.08 eV at +2, 0.05 eV at +1, 0.04 eV at 0, 0.05 eV at −1 and 0.04 eV at −2.", "At a charge of +1 the defect can capture an electron from the conduction-band bottom, which frees 2.26 eV. The atoms then move, by 2.2 amu^½ Å in mass-weighted distance, and give 0.88 eV to phonons, so the emission peaks at 1.38 eV. Of that relaxation, 0.33 eV is the correction for the cell's size, mostly for the ions' polarisation beyond it. The motion and its forces are only those within the cell. By the forces that set off that motion, the phonons' mean energy is 69 meV, and so the Huang–Rhys factor is 13. That makes the band 0.58 eV wide at half its height in the cold, and 0.62 eV at 300 K. The two states' parabolas cross 0.54 eV up, which is the classical barrier to capture without light. Any error in HSE06's gap passes into these energies. Stiff modes rule the phonons' mean energy, so the Huang–Rhys factor is a lower bound. This isn't the light of a transition within Pd's own d or f shells, which wasn't calculated. This hybrid's light, as it's calculated here, wasn't checked against measurement.", "Where Pd has a partly filled d or f shell, its levels are less sure, since its starting structures and spins come from semilocal functionals, and a hybrid too can misplace such a shell.", "HSE06 often makes so wide a gap too narrow, by a few tenths of an eV or, in the widest, by over 2 eV, so levels may lie further from one edge or both than is given, and one just inside the true gap may be missed.", "The search can miss holes that are trapped on separate anions, and the hybrid was given a further start for them only where its notes say so, on one choice of atoms. So a state with several holes may lie lower than any here, by some tenths of an eV or more, which would move or add levels on the valence band's side."], "on DD-RSH-CAM": ["Our DFT code then relaxed the perfect cell and ten of the defect's structures in DD-RSH-CAM, on the same lattice. The perfect cell's atoms moved by up to 0.01 Å, which gained 0.01 eV, and the defect's structures were given the same moves beforehand. The valence-band top and the gap of 5.73 eV are DD-RSH-CAM's by our DFT code for the crystal's own cell, whose atoms were relaxed likewise, but on a k-mesh and with its symmetry kept. That widened the gap by 0.01 eV. DD-RSH-CAM's share of exact exchange falls from 100% at short range to 30% at long range, which is the inverse of the crystal's electronic permittivity, and is half way between at 0.3 Å.", "At a charge of +3 the last holes include some on the host's atoms, up to 6.3 Å from the guest. Their level of 1.01 eV is hardly deeper, if at all, than that of a hole in the perfect crystal, which we estimate at 1.14 eV. So that charge isn't counted. Whether a charge more positive than +2 is stable isn't known.", "At each structure's end our DFT code searched for a lower electronic state, with the net spin free. The atoms were held in that search, so it can miss a state that is lower only once they have moved. For the states that count it found none more than 0.03 eV lower.", "At a charge of +2 the defect was also relaxed from the structure and spin that it has in HSE06, which gave no clearly lower state that it holds tightly. At a charge of −1 the defect was also relaxed from the structure and spin that it has in HSE06, which gave no clearly lower state that it holds tightly.", "With r²SCAN, VASP also relaxed the states that are stable or nearly so in a larger supercell, of 160 atoms whose images lie 13.1 Å apart, and corrected them likewise. That changed their energies by −0.34 eV at +2, −0.02 eV at +1, −0.02 eV at 0, +0.06 eV at −1 and +0.09 eV at −2. DD-RSH-CAM wasn't run in that cell, and its energies at those charges are given the same changes. A still larger cell might move a level by up to as much again, either way. Any other charge takes the change of the nearest one that was repeated.", "As the Fermi level rises through the gap, the defect's charge seems to go from +3 to +2, then +1, then 0, then −1. (+3/+2) isn't settled, and came out 1.01 eV above the valence-band top and 4.73 eV below the conduction-band bottom. (+2/+1) lies 1.07 eV above the valence-band top and 4.66 eV below the conduction-band bottom. (+1/0) lies 2.62 eV above the valence-band top and 3.11 eV below the conduction-band bottom. (0/−1) lies 4.54 eV above the valence-band top and 1.19 eV below the conduction-band bottom.", "Counting from the valence-band top, the study from r²SCAN's energies, in HSE06's gap of 3.9 eV, has (+2/+1) at 0.61 eV; (+1/0) at 1.86 eV; (0/−1) at 3.20 eV. That puts (+2/+1) 3.25 eV, (+1/0) 2.01 eV and (0/−1) 0.67 eV below HSE06's conduction-band bottom.", "At a charge of 0, with two unpaired electrons and 75% of the atoms' spin on one Pd, it has 4 O at 2.13 Å, where Mg had 4 O at 1.97 Å. At a charge of +1, with three unpaired electrons and 59% of the atoms' spin on one Pd, it has 4 O at 2.02 to 2.05 Å, where Mg had 4 O at 1.97 Å. At a charge of −1, with one unpaired electron and 83% of the atoms' spin on one Pd, it has 3 O at 2.15 to 2.24 Å, where Mg had 4 O at 1.97 Å (of which 1 O is now 2.85 Å away), and lies 0.4 Å off the site. At a charge of +2, with two unpaired electrons and 45% of the atoms' spin on one Pd, it has 5 O at 1.99 Å, where Mg had 4 O at 1.97 Å, and lies 0.3 Å off the site, and one O atom has moved 0.9 Å towards the defect's site. At a charge of +3, with three unpaired electrons and 58% of the atoms' spin on one Pd and one O, it has 5 O at 1.97 to 2.01 Å, where Mg had 4 O at 1.97 Å, and lies 0.3 Å off the site, and one O atom has moved 0.9 Å towards the defect's site.", "At a charge of −2 it can rearrange, but the best such structure that was found misses being stable by 0.10 eV where it comes nearest: it has 2 O at 2.05 Å, where Mg had 4 O at 1.97 Å (of which 2 O are now 2.90 to 3.14 Å away), and lies 0.9 Å off the site.", "The defect's own relaxation in DD-RSH-CAM gained 1.56 eV at +4, 0.98 eV at +3, 0.21 eV at +2, 0.08 eV at +1, 0.06 eV at 0, 0.17 eV at −1 and 0.11 eV at −2.", "At a charge of +1 the defect can capture an electron from the conduction-band bottom, which frees 3.11 eV. The atoms then move, by 1.9 amu^½ Å in mass-weighted distance, and give 1.00 eV to phonons, so the emission peaks at 2.11 eV. Of that relaxation, 0.34 eV is the correction for the cell's size, mostly for the ions' polarisation beyond it. The motion and its forces are only those within the cell. By the forces that set off that motion, the phonons' mean energy is 72 meV, and so the Huang–Rhys factor is 14. That makes the band 0.63 eV wide at half its height in the cold, and 0.67 eV at 300 K. The two states' parabolas cross 1.1 eV up, which is the classical barrier to capture without light. Any error in DD-RSH-CAM's gap passes into these energies. Stiff modes rule the phonons' mean energy, so the Huang–Rhys factor is a lower bound. This isn't the light of a transition within Pd's own d or f shells, which wasn't calculated. This hybrid's light, as it's calculated here, wasn't checked against measurement.", "Where Pd has a partly filled d or f shell, its levels are less sure, since its starting structures and spins come from semilocal functionals, and a hybrid too can misplace such a shell.", "In our tests on oxides of Zn, Cd or main-group metals, DD-RSH-CAM's gap was usually wider than the measured one, in nine of them by 0.7 eV on average. So this gap may be too wide, and levels may lie nearer one edge or both than is given.", "The search can miss holes that are trapped on separate anions, and the hybrid was given a further start for them only where its notes say so, on one choice of atoms. So a state with several holes may lie lower than any here, by some tenths of an eV or more, which would move or add levels on the valence band's side."]}, "run_times": ["HSE06 single point, with a search for lower states, in our DFT code, 2 runs (64 atoms): 159 to 1,828 s each on 8 vCPUs (AMD EPYC, Intel Xeon).", "HSE06 relaxation, with a search for lower states, in our DFT code, 13 runs (64 atoms): 133 to 2,918 s each on 8 vCPUs (AMD EPYC, Intel Xeon).", "HSE06 band edges of the host in our DFT code (8 atoms): 12 s on 16 vCPUs (AMD EPYC).", "HSE06 relaxation of the host's own cell in our DFT code (8 atoms): 16 s on 8 vCPUs (AMD EPYC).", "HSE06 band edges of the host in our DFT code (8 atoms): 24 s on 8 vCPUs (AMD EPYC).", "DD-RSH-CAM single point, with a search for lower states, in our DFT code, 2 runs (64 atoms): 240 to 733 s each on 8 vCPUs (AMD EPYC).", "DD-RSH-CAM relaxation, with a search for lower states, in our DFT code, 12 runs (64 atoms): 191 to 6,599 s each on 8 vCPUs (AMD EPYC, Intel Xeon).", "DD-RSH-CAM band edges of the host in our DFT code (8 atoms): 14 s on 16 vCPUs (AMD EPYC).", "DD-RSH-CAM relaxation of the host's own cell in our DFT code (8 atoms): 81 s on 8 vCPUs (Intel Xeon).", "DD-RSH-CAM band edges of the host in our DFT code (8 atoms): 54 s on 8 vCPUs (Intel Xeon).", "HSE06 single point of a reference in our DFT code, 2 runs (1 to 2 atoms): 21 to 24 s each on 8 vCPUs (AMD EPYC).", "r²SCAN single point, with a search for lower states, in our DFT code, 5 runs (64 atoms): 29 to 100 s each on 8 vCPUs (AMD EPYC, Intel Xeon).", "r²SCAN single point of a reference in our DFT code, 2 runs (1 to 2 atoms): 3 to 4 s each on 8 vCPUs (AMD EPYC)."]}